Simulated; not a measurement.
{"formula": "MgInSb", "space_group": "Pnma", "property": "relaxed structure and formation energy", "method": {"name": "r²SCAN+rVV10", "program": "dft", "known_error": "On compounds with a large volume per atom in our tests, it missed measured formation enthalpies by 0.06 eV per atom and volumes by 1.7% on average. Its competing phases and elements may have used one too. Put on one zero, their energies agreed within 0.13 meV per atom in nine of ten, but about one magnetic run in fifty ended in another state."}, "notes": ["The values with spin–orbit coupling rest on a further run, with no atom moved. All the others leave it out.", "The hull is built from a list of measured and predicted phases of these elements, in the same method. Most of those were relaxed by a learned potential and then loosely by DFT, which in a few left the potential's cell as it was.", "The formation energy is relative to hcp Mg, fcc In and rhombohedral Sb.", "Our list of phases has no other structure of this formula, so none was compared."], "caution": "Some of these results are doubtful; see the notes after them.", "structure": {"cell": {"a": 9.258, "b": 4.748, "c": 7.586}, "sites": [["Mg", "4c", 0.1295, 0.25, 0.0726], ["In", "4c", 0.0554, 0.25, 0.6145], ["Sb", "4c", 0.3204, 0.25, 0.3654]], "relaxed_in": "r²SCAN+rVV10", "before_relaxation": {"source": "a calculated one from the Alexandria database", "space_group": "Pnma", "cell": {"a": 9.167, "b": 4.811, "c": 7.746}, "sites": [["Mg", "4c", 0.1325, 0.25, 0.0721], ["In", "4c", 0.0403, 0.25, 0.6308], ["Sb", "4c", 0.3165, 0.25, 0.3694]]}}, "values": {"formation_energy_eV_per_atom": -0.253, "energy_above_hull_meV_per_atom": 65, "cohesive_energy_eV_per_atom": 2.67, "band_gap_eV": 0.29, "gap_is_direct": false, "least_direct_gap_eV": 0.63, "density_g_per_cm3": 5.2, "volume_Å3_per_atom": 27.79, "magnetic_order": "none", "formation_energy_with_spin_orbit_eV_per_atom": -0.252, "band_gap_with_spin_orbit_eV": 0.26, "least_direct_gap_with_spin_orbit_eV": 0.61, "dimensions_of_bonding": 3, "is_polar": false, "nearest_neighbours_Å": {"Mg–Sb": 2.84, "In–Sb": 3.1}, "neighbours": {"Mg": "4 Sb (1 at 2.84, 2 at 2.88 and 1 at 2.90 Å), 1 In at 3.54 Å and 2 Mg at 3.55 Å", "In": "3 Sb (1 at 3.10 and 2 at 3.25 Å), 2 In at 3.12 Å and 1 Mg at 3.54 Å", "Sb": "4 Mg (1 at 2.84, 2 at 2.88 and 1 at 2.90 Å) and 3 In (1 at 3.10 and 2 at 3.25 Å)"}, "lowest_mixture_of_other_formulas": [{"formula": "Mg3Sb2", "space_group": "Ia-3", "share_of_atoms": 0.556, "formation_energy_eV_per_atom": -0.492, "structure_is_from": "the Materials Project"}, {"formula": "InSb", "space_group": "F-43m", "share_of_atoms": 0.222, "formation_energy_eV_per_atom": -0.201, "structure_is_from": "the Materials Project"}, {"formula": "In", "share_of_atoms": 0.222}], "energy_above_that_mixture_meV_per_atom": 65}, "notes_on_the_results": {"notes": ["DFT reaches this structure both by itself and after a learned potential has taken the relaxation's first steps. No distortion of lower symmetry was looked for, except any that an order of spins or orbitals brings, so the crystal may be unstable against one.", "With a gap as narrow as this crystal's, r²SCAN+rVV10 can put the wrong valley lowest, as it does in Ge.", "The Mg₃Sb₂ in the mixture lies 7 meV per atom below its usual form, which is in space group P-3m1 (COD 1539534).", "No moments survive from a start with parallel spins.", "The band gap is indirect, from a point near k = (0, 0.2, 0) to a point near k = (0, 0.49, 0.37). The least direct gap lies at a point near k = (0.28, 0.15, 0.18). Here k is in the reciprocal axes of the conventional cell.", "In r²SCAN+rVV10, a gap as narrow as this crystal's is often half the real one, or less."]}, "run_times": {"relaxation_and_ground_state": ["The learned potential PET-MAD, first guess at the structure, which DFT may not use (12 atoms): 9 s on 4 vCPUs (AMD EPYC).", "r²SCAN+rVV10 single point, 6 runs (12 atoms): from 10 s (54 k-points, light settings) to 19 s (45 k-points, spin-polarised) on 4 vCPUs (AMD EPYC), summing to 91 s.", "r²SCAN+rVV10 relaxation, 2 runs (12 atoms): 11 s (45 k-points, 6 steps) and 14 s (60 k-points, 7 steps) on 16 vCPUs (AMD EPYC).", "r²SCAN+rVV10 single point with band energies, 4 runs (12 atoms, 72 k-points): from 10 s (bands at 72 k-points) to 12 s (bands at 65 k-points) on 16 vCPUs (AMD EPYC), summing to 45 s.", "r²SCAN+rVV10 single point with band energies (12 atoms, 72 k-points, bands at 10 k-points): 14 s on 4 vCPUs (AMD EPYC).", "r²SCAN+rVV10+SOC single point with band energies (12 atoms, 54 k-points, bands at 16 k-points): 25 s on 16 vCPUs (AMD EPYC).", "Together these used 33 vCPU-minutes."]}}